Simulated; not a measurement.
{"formula": "CoCr2Se3S", "space_group": "Cm", "property": "band gap", "method": {"name": "HSE06, without phonons or spin–orbit coupling", "program": "dft", "known_error": "In our tests on 44 magnetic insulators of 3d metals, HSE06 missed the measured gap, mostly an edge of absorption, by 0.7 eV on average, and was usually too wide."}, "notes": ["Whether the gap is direct is judged in the zone of the magnetic cell, which is twice as large as the crystal's primitive cell and folds its bands.", "HSE06 can open a false gap in a magnetic chalcogenide, pnictide or intermetallic compound of V, Cr, Fe, Co or Ni that is really a metal, or make a real gap far too wide: in one of our tests three times the measured one.", "The remaining notes are on the crystal's structure and ground state.", "r²SCAN's large moments can open a gap in a chalcogenide or pnictide of Fe, Co or Ni that is really a metal, as FeSe is, though a real gap may also be over twice as wide.", "r²SCAN can choose the wrong magnetic order, or give one to a crystal that really has none."], "values": {"band_gap_eV": 1.48, "gap_type": "indirect", "least_direct_gap_eV": 1.57}, "structure": {"cell": {"a": 13.128, "b": 3.608, "c": 6.187, "beta": 118.71}, "sites": [["Co", "2a", 0, 0, 0], ["Cr", "2a", 0.2511, 0, 0.2605], ["Cr", "2a", 0.7366, 0, 0.6968], ["Se", "2a", 0.361, 0, 0.0139], ["Se", "2a", 0.6276, 0, 0.9507], ["Se", "2a", 0.8776, 0, 0.5347], ["S", "2a", 0.1249, 0, 0.4349]], "relaxed_in": "r²SCAN", "starting_structure": "a calculated one from the Materials Project"}, "ground_state": {"method": "r²SCAN", "program": "dft", "energy_above_hull_meV_per_atom": 43, "band_gap_eV": 0.41, "magnetic_order": "antiferromagnetic"}, "run_times": {"this_property": ["HSE06 single point with band energies (14 atoms, 36 k-points, bands at 8 k-points, spin-polarised): 2.5 min on 16 vCPUs (AMD EPYC)."]}}